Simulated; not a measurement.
{"formula": "Sc3NbRh4", "space_group": "P4/mmm", "property": "plasma frequency and Fermi velocity", "method": {"name": "r²SCAN", "program": "The DFT code and BoltzTraP2 26.3.1", "known_error": "In our tests on 28 metals, its plasma frequencies missed the measured ones by 13% in the median and were mostly too high, most of all in the magnets Fe and FeSn, at 1.7 and 2.6 times the measured."}, "notes": ["The sums over the Fermi surface are at 300 K, without spin–orbit coupling. The plasma frequency is Drude's, unscreened. All electrons are taken to have one mean free path λ, which isn't calculated. Correlations that make electrons heavier are left out."], "caution": "Some of these results are doubtful; see the notes after them.", "structure": {"cell": {"a": 3.118, "c": 13.444}, "sites": [["Sc", "1a", 0, 0, 0], ["Sc", "2g", 0, 0, 0.2476], ["Nb", "1b", 0, 0, 0.5], ["Rh", "2h", 0.5, 0.5, 0.1246], ["Rh", "2h", 0.5, 0.5, 0.3743]], "relaxed_in": "r²SCAN", "starting_structure": "a calculated one from the Alexandria database"}, "values": {"plasma_frequency_eV": 4.46, "rms_fermi_velocity_1e5_m_per_s": 4.51, "resistivity_times_mean_free_path_1e-16_ohm_m2": 12.4, "lowest_plasma_frequency_eV": 3.85, "highest_plasma_frequency_eV": 5.48, "resistivity_times_mean_free_path_along_best_axis_1e-16_ohm_m2": 9.3, "resistivity_times_mean_free_path_along_worst_axis_1e-16_ohm_m2": 14.8}, "ground_state": {"method": "r²SCAN", "program": "dft", "energy_above_hull_meV_per_atom": 60, "magnetic_order": "none"}, "notes_on_the_results": {"notes": ["The plasma frequency is 3.85 eV in the ab plane and 5.48 along c, with a root mean square of 4.46. On their own k-mesh, these sums have 0.61 states per eV and atom at the Fermi level.", "The resistivity times λ is 14.8 × 10⁻¹⁶ Ω m² in the ab plane and 9.30 along c, with a harmonic mean of 12.4.", "A check of the slopes at some points suggests that the interpolation makes the plasma frequency about 4% too low."]}, "run_times": {"this_property": ["r²SCAN single point with band energies, 2 runs (8 atoms, 324 k-points): 11 s (bands at 162 k-points) and 14 s (bands at 77 k-points) on 4 vCPUs (AMD EPYC).", "r²SCAN single point with band energies, 25 runs (8 atoms, 324 k-points): from 6 s (bands at 396 k-points) to 41 s (bands at 1,346 k-points) on 16 vCPUs, summing to 7.5 min.", "BoltzTraP2, band interpolation and Boltzmann transport, 5 runs (8 atoms): from 8 s (8 bands, 162 irreducible k-points) to 54 s (8 bands, 2,530 irreducible k-points) on 4 vCPUs, summing to 95 s.", "BoltzTraP2, band interpolation and Boltzmann transport, 2 runs (8 atoms, 8 bands): 3.6 min (6,727 irreducible k-points) and 17 min (13,689 irreducible k-points) on 32 vCPUs (AMD EPYC).", "Together these used 13 vCPU-hours."]}}